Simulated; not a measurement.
{"formula": "CaSc2O4", "space_group": "Fd-3m", "property": "point defect", "of": {"defect": "Ca vacancy"}, "method": {"name": "HSE06 supercell at one k-point, with the atoms held where r²SCAN left them after a search in PBEsol, and corrected for its size", "program": "VASP 6.6.1, with our DFT code for the band gap and the permittivities, and pydefect 0.10.1 for the correction", "known_error": "This sort of defect wasn't checked systematically, but donors' levels deeper than 0.1 eV were 0.3 eV from measured ones on average, and anion vacancies' 0.5 eV; it binds localised holes less deeply than our study in r²SCAN, by up to 2 eV in the widest gaps."}, "notes": ["At a charge of 0 or above, the vacancy's holes can bond the anions around it in many ways. So further starting structures brought those anions together, or moved one towards the empty site. The most promising new structures, if any, were also relaxed in r²SCAN, and count where it finds them clearly lower. A still lower one isn't ruled out.", "Only the nearest neighbours are listed, so longer bonds may be left out.", "The remaining notes are on the crystal's structure and ground state.", "The gap in r²SCAN is typically 20 to 30% too narrow, by our tests."], "caution": "Some of these results are doubtful; see the notes after them.", "structure": {"origin_choice": 2, "cell": {"a": 9.068}, "sites": [["Ca", "8a", 0.125, 0.125, 0.125], ["Sc", "16d", 0.5, 0.5, 0.5], ["O", "32e", 0.2662, 0.2662, 0.2662]], "relaxed_in": "r²SCAN", "starting_structure": "a calculated one from the Open Quantum Materials Database"}, "values": {"host_band_gap_eV": 5.57, "stable_charges": null, "transition_levels": [{"charges": "+4/+3", "above_valence_band_eV": 1.14, "below_conduction_band_eV": 4.43}, {"charges": "+3/+2", "above_valence_band_eV": null, "below_conduction_band_eV": null}, {"charges": "+2/+1", "above_valence_band_eV": null, "below_conduction_band_eV": null}, {"charges": "+1/-1", "above_valence_band_eV": null, "below_conduction_band_eV": null}, {"charges": "-1/-2", "above_valence_band_eV": 1.38, "below_conduction_band_eV": 4.19}]}, "ground_state": {"method": "r²SCAN", "program": "our DFT code", "energy_above_hull_meV_per_atom": 25, "magnetic_order": "none"}, "notes_on_the_results": {"notes": ["Charges from +4 to −2 were calculated, in a supercell of 84 atoms whose images lie 11.1 Å apart. There, at one mean-value k-point, away from Γ, VASP relaxed 43 defect structures with PBEsol, and then, with r²SCAN, the best at each charge that the defect held. A relaxation stops, often at its first step in the second functional, once it is predicted to gain under 4 meV more in the first or 8 meV in the second, and that gain is counted. One that runs out of steps may have up to 50 meV left. The size correction (after Kumagai and Oba) uses a static permittivity of 16.3.", "VASP then ran HSE06 on seven of the defect's structures and on the perfect cell, with the atoms held. Those are the states that were stable in r²SCAN or might become so, and the hybrid hasn't tested any other charge. The valence-band top is the perfect cell's highest level, moved by r²SCAN's step from its k-point to the true top, and the gap of 5.6 eV is HSE06's by our DFT code.", "The study in r²SCAN has these doubts. The closed shell at a charge of +2 came out unstable beside a stable open one, from whose structure it wasn't started. So a lower form or spin of it may have been missed, and its energy and levels aren't settled. By this method a hole also traps itself in the perfect crystal, by 0.47 eV, so no more than the rest of its depth binds it to the defect. The hybrid ran only on its structures, so a level beside a charge of +2 isn't settled here either.", "At a charge of 0 it was run only without spin, between two states that have spin. So a lower state there may have been missed, and the level that skips it isn't settled.", "As the Fermi level rises through the gap, the defect's charge seems to go from +4 to +3, then +2, then +1, then −1, then −2. (+4/+3) lies 1.14 eV above the valence-band top and 4.43 eV below the conduction-band bottom. (+3/+2) isn't settled, and came out 1.20 eV above the valence-band top and 4.38 eV below the conduction-band bottom. (+2/+1) isn't settled, and came out 1.30 eV above the valence-band top and 4.27 eV below the conduction-band bottom. (+1/−1) isn't settled, and came out 1.32 eV above the valence-band top and 4.25 eV below the conduction-band bottom. It takes more than one electron at once (negative U), and there the charge 0 lies 0.45 eV higher. (−1/−2) lies 1.38 eV above the valence-band top and 4.19 eV below the conduction-band bottom.", "Counting from the valence-band top, the study from r²SCAN's energies, in the same gap, has (+4/+3) at 0.86 eV; (+3/−1) unsettled at 1.10 eV; (−1/−2) at 1.64 eV. That study's energy at a charge of −1 isn't plain r²SCAN's, whose self-interaction tends to spread a carrier. The trapped hole's energy is taken from its orbital, as calculated in the same structure without that carrier. Not all of that study's levels are settled.", "At a charge of −2, one Ca atom nearby moves 2.0 Å, to lie between two empty sites, and then has 6 O at 2.37 Å. At a charge of −1, with one unpaired electron and 79% of the atoms' spin on one O, one Ca atom nearby moves 1.9 Å, to lie between two empty sites, and then has 6 O at 2.36 to 2.40 Å. At a charge of +1, with one unpaired electron and 90% of the atoms' spin on two O, one O atom nearby moves 3.7 Å, into the empty site, and then has 1 O at 1.36 Å. At a charge of +2, one O atom nearby moves 2.3 Å, into the empty site, and then has 2 O at 1.49 Å. At a charge of +3, with one unpaired electron and 91% of the atoms' spin on three O, one O atom nearby moves 2.4 Å, into the empty site, and then has 2 O at 1.38 Å.", "At a charge of +3, HSE06 leaves a force of 1.6 eV/Å, net of any in the perfect cell, on an atom, so that state might gain up to some tenths of an eV by relaxing. With self-interaction taken out, the study in r²SCAN traps a hole 1.64 eV from the valence-band top, at a charge of −1. Methods can differ by half an eV or more on such a carrier, even on one structure.", "HSE06 often makes so wide a gap too narrow, by a few tenths of an eV or, in the widest, by over 2 eV, so levels may lie further from one edge or both than is given, and one just inside the true gap may be missed.", "The remaining notes are on the crystal's structure and ground state.", "The crystal lies 25 meV per atom above another structure of this formula, a measured one (COD 1528585) in space group Pnma."]}, "run_times": {"this_property": ["Our DFT code, r²SCAN single point (14 atoms, 4×4×4 k-mesh): 6 s on 4 vCPUs (Intel Xeon).", "Our DFT code, HSE06 single point with band energies (14 atoms, 3×3×3 k-mesh, bands at 1 k-point): 11 s on 16 vCPUs (Intel Xeon).", "Our DFT code, r²SCAN single point with band energies (14 atoms, 5×5×5 k-mesh, bands at 4 k-points): 6 s on 4 vCPUs (Intel Xeon).", "Our DFT code, r²SCAN DFPT Γ-point phonons, permittivity and Born charges with their ground state (14 atoms, 4×4×4 k-mesh, further k-points of its own for the field's response): 21 s on 16 vCPUs (AMD EPYC).", "pydefect, finite-size charge corrections, 51 runs: 1 to 4 s each on 4 vCPUs, summing to 2.0 min.", "Its runs, timed or not, include those on the perfect crystal, and the semilocal search for the defect's structures."]}}